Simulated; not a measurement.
{"formula": "Zn5SeS4", "space_group": "I-4m2", "property": "point defect", "of": {"defect": "Se on Zn's site", "site": ["Zn", "4e", 0, 0, 0.1957]}, "method": {"name": "DD-RSH-CAM supercell at one k-point, with the atoms held where r²SCAN left them after a search in PBEsol, and corrected for its size", "program": "VASP 6.6.1, with our DFT code for the band gap and the permittivities, and pydefect 0.10.1 for the correction", "known_error": "This sort of defect wasn't checked systematically, but donors' levels deeper than 0.1 eV were 0.4 eV from measured ones on average, and anion vacancies' 0.2 eV."}, "notes": ["Charges from +4 to −2 were calculated, in a supercell of 90 atoms whose images lie 11.6 Å apart. There, at one mean-value k-point, away from Γ, VASP relaxed 29 defect structures with PBEsol, and then, with r²SCAN, the best at each charge that the defect held. A relaxation stops, often at its first step in the second functional, once it is predicted to gain under 4 meV more in the first or 8 meV in the second, and that gain is counted. One that runs out of steps may have up to 50 meV left. The size correction (after Kumagai and Oba) uses a static permittivity of 8.7. Of three sites it is on the one that is lowest at a charge of +4, by 0.40 and 0.41 eV in PBEsol. Its other charges were started only there, and on another site its levels may differ.", "Only the nearest neighbours are listed, so longer bonds may be left out.", "The remaining notes are on the crystal's structure and ground state.", "The gap in r²SCAN is typically 20 to 30% too narrow, by our tests."], "caution": "Some of these results are doubtful; see the notes after them.", "values": {"host_band_gap_eV": 3.71, "stable_charges": [2, 1, 0, -1, -2], "transition_levels": [{"charges": "+2/+1", "above_valence_band_eV": 0.66, "below_conduction_band_eV": 3.05}, {"charges": "+1/0", "above_valence_band_eV": 1.05, "below_conduction_band_eV": 2.66}, {"charges": "0/-1", "above_valence_band_eV": 2.49, "below_conduction_band_eV": 1.21}, {"charges": "-1/-2", "above_valence_band_eV": 2.67, "below_conduction_band_eV": 1.03}]}, "structure": {"cell": {"a": 3.851, "c": 27.201}, "sites": [["Zn", "2a", 0, 0, 0], ["Zn", "4e", 0, 0, 0.1957], ["Zn", "4e", 0, 0, 0.4022], ["Se", "2c", 0, 0.5, 0.25], ["S", "4f", 0, 0.5, 0.0489], ["S", "4f", 0, 0.5, 0.6468]], "relaxed_in": "r²SCAN", "starting_structure": "a calculated one from the Materials Project"}, "ground_state": {"method": "r²SCAN", "program": "our DFT code", "energy_above_hull_meV_per_atom": 6, "magnetic_order": "none"}, "notes_on_the_results": {"notes": ["VASP then ran DD-RSH-CAM on five of the defect's structures and on the perfect cell, with the atoms held. Those are the states that were stable in r²SCAN or might become so, and the hybrid hasn't tested any other charge. The valence-band top is the perfect cell's highest level, moved by r²SCAN's step from its k-point to the true top, and the gap of 3.7 eV is DD-RSH-CAM's by our DFT code. DD-RSH-CAM's share of exact exchange falls from 100% at short range to 18% at long range, which is the inverse of the crystal's electronic permittivity, and is half way between at 0.4 Å.", "As the Fermi level rises through the gap, the defect's charge goes from +2 to +1, then 0, then −1, then −2. (+2/+1) lies 0.66 eV above the valence-band top and 3.05 eV below the conduction-band bottom. (+1/0) lies 1.05 eV above the valence-band top and 2.66 eV below the conduction-band bottom. (0/−1) lies 2.49 eV above the valence-band top and 1.21 eV below the conduction-band bottom. (−1/−2) lies 2.67 eV above the valence-band top and 1.03 eV below the conduction-band bottom.", "Counting from the valence-band top, the study from r²SCAN's energies, in HSE06's gap of 3.0 eV, has (+2/+1) at 0.33 eV; (+1/0) at 0.78 eV; (0/−1) at 2.10 eV; (−1/−2) at 2.28 eV. That puts (+2/+1) 2.71 eV, (+1/0) 2.26 eV, (0/−1) 0.94 eV and (−1/−2) 0.77 eV below HSE06's conduction-band bottom.", "At a charge of +2, it has 2 Se at 2.49 Å and 2 S at 2.52 Å, where Zn had 2 S at 2.34 Å and 2 Se at 2.43 Å. At a charge of +1, with one unpaired electron and 83% of the atoms' spin on one Se and one S, it has 2 Se at 2.48 Å and 2 S at 2.54 to 2.96 Å, where Zn had 2 S at 2.34 Å and 2 Se at 2.43 Å, and lies 0.5 Å off the site. At a charge of 0, it has 2 Se at 2.49 Å and 1 S at 2.52 Å, where Zn had 2 S at 2.34 Å and 2 Se at 2.43 Å (of which 1 S is now 3.29 Å away), and lies 0.9 Å off the site. At a charge of −1, with one unpaired electron and 66% of the atoms' spin on one Se, it has 2 S at 2.42 Å and 1 Se at 3.01 Å, where Zn had 2 S at 2.34 Å and 2 Se at 2.43 Å (of which 1 Se is now 3.31 Å away), and lies 1.1 Å off the site. At a charge of −2, it has 2 S at 2.36 to 2.58 Å and 2 Zn at 2.58 Å, where Zn had 2 S at 2.34 Å and 2 Se at 2.43 Å (of which 2 Se are now 3.38 Å away), and lies 1.4 Å off the site, and one S atom has moved 1.1 Å away from the defect's site.", "The charge −1 is stable by only 0.09 eV, which is within this method's error, so it may not be stable at all."]}, "run_times": {"this_property": ["Our DFT code, r²SCAN DFPT permittivity and Born charges with their ground state (10 atoms, 81 k-points, further k-points of its own for the field's response): 19 s on 16 vCPUs (AMD EPYC).", "Our DFT code, RPA@r²SCAN dielectric matrix at one q-point with its ground state (10 atoms, 9 k-points, 841 empty bands, 150 eV screening cutoff): 36 s on 16 vCPUs (AMD EPYC).", "Our DFT code, DD-RSH-CAM single point (10 atoms, 49 k-points): 44 s on 16 vCPUs (AMD EPYC).", "Our DFT code, r²SCAN single point (10 atoms, 49 k-points): 9 s on 4 vCPUs (AMD EPYC).", "Our DFT code, HSE06 single point (10 atoms, 49 k-points): 41 s on 16 vCPUs (AMD EPYC).", "Our DFT code, r²SCAN single point with band energies (10 atoms, 144 k-points, bands at 4 k-points): 14 s on 4 vCPUs (AMD EPYC).", "Our DFT code, r²SCAN DFPT Γ-point phonons, permittivity and Born charges with their ground state (10 atoms, 81 k-points, further k-points of its own for the field's response): 33 s on 16 vCPUs (AMD EPYC).", "pydefect, finite-size charge corrections, 31 runs: 2 to 4 s each on 4 vCPUs, summing to 77 s.", "Its runs, timed or not, include those on the perfect crystal, and the semilocal search for the defect's structures."]}}